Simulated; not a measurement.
{"material": "amorphous SiO₂/largely crystalline HfO₂ with an oxide layer of 75% Sn and 25% Ga", "family": "dipole layers between amorphous silica and largely crystalline hafnia", "design": {"dopant": "Sn", "codopant": "Ga", "share": 25}, "added_cations_1e14_per_cm2": {"Ga": 1.81, "Sn": 5.44}, "method": "Learned potentials made this structure. NEP89 quenched the two films, and PET-MAD relaxed them, and then, with every mass set to 25 u, melted the middle of the stack at 5000 K, held it at 3200 K for 4.5 ps, cooled it to 1400 K in 9 ps and then to 100 K, and relaxed it. r²SCAN at 500 eV (PAW, Γ point, dipole correction) then relaxed it for up to 12 steps, towards 0.12 eV/Å. Atoms tagged 0 stayed where the potentials put them, and those tagged 2 moved as one body. The undoped stacks' and crystalline oxides' values were calculated beforehand in the DFT code, with the same PAW files. A threshold shift is the vacuum step of a blank, which is the same stack with a layer of HfO₂, less this stack's.", "check_against_measurements": "This method missed its check: for six elements, differences between mean shifts were 0.32 V off, where 0.25 was allowed and predicting no change gives 0.44. That supports a large change's direction, and not its size. The other quantities are unchecked. No measured shift was compared for Ga. No measured shift was compared for Sn.", "limits": "There is no silicon channel, gate metal or fixed charge, and the layer was put at the interface by hand. The potentials have no explicit long-range electrostatics. PET-MAD's energies favour large dipoles more than r²SCAN's do, so it probably exaggerates differences between layers. The slab's free faces can set its gap. The melt's height is fixed by an assumed volume for each oxide, which the added thickness mostly repeats.", "note": "This is one small glass. Its step scatters from glass to glass by 0.6 to 1.2 V, depending on the layer, so only the mean of many is a prediction. A state's shares are as the DFT code divides it among the atoms, and another division would give other shares.", "zero_of_the_shifts": "The blank only adds HfO₂ to HfO₂, which should shift nothing, yet its vacuum step lies 0.26 ± 0.05 V from that of the stack with no layer, for an unknown cause. So the zero of these shifts is unsure by about that much, and those from the blank were mostly more negative than the measured ones.", "threshold_shift_of_all_cells_V": {"mean": 0.114, "standard_error": 0.069, "cells": 120, "mean_from_the_stack_with_no_layer": 0.375}, "r2SCAN": {"vacuum_step_hafnia_less_silica_eV": -0.98, "slab_gap_eV": 2.959, "highest_filled_state_shares": {"O": 0.95, "Si": 0.0, "Hf": 0.05, "Ga": 0.0, "Sn": 0.0}, "lowest_empty_state_shares": {"O": 0.59, "Si": 0.01, "Hf": 0.04, "Ga": 0.05, "Sn": 0.31}, "threshold_shift_V": -1.019, "largest_force_left_eV_per_angstrom": 0.134, "dopants": {"Ga": {"effective_coordination_number": 3.96, "oxygen_bond_angstrom": 1.843, "share_of_its_oxygens_on_Si": 0.12, "share_of_its_oxygens_on_Hf": 0.38}, "Sn": {"effective_coordination_number": 5.36, "oxygen_bond_angstrom": 2.038, "share_of_its_oxygens_on_Si": 0.05, "share_of_its_oxygens_on_Hf": 0.64}}, "Si_O_Si_bridges": 47, "oxygens_on_one_Si": 2, "O_O_bonds": 0}, "HSE06_on_that_structure": {"vacuum_step_hafnia_less_silica_eV": -1.069, "slab_gap_eV": 4.052}, "structure_from_the_learned_potentials": {"cell_angstrom": [10.5, 10.5, 29.0], "elements": "O O O O Si O O Si O O O Si O O Si O O Si O O O O O O O O O O Si O Si O Si O O Si O Si O O O O Si O Si O O Si O O Si Si Si O O Si O O O O O Si Si O Si Si O Si Si Si O O O O O O O O O O O Hf Hf O Hf Hf O O O O O O O O O O O O O Hf O Hf O Hf O O O Hf O O O O Hf O O O O O Hf O Hf O Hf Hf Hf Hf Hf Hf Hf Hf O O O Hf Hf O O Hf O O O Hf O Hf O Ga O Sn O Sn O O O Sn O Sn O O Sn Ga O O O Sn O O O", "tags": "10111101010011110011001101001001100010001001010101010111000000010100100111211111222121211122212122222212121112221111221211211111212212222222111211111111111111111111111", "positions_angstrom": [[1.064, 2.019, 9.66], [8.316, 8.392, 5.347], [5.166, 5.916, 13.514], [1.9, 0.755, 11.783], [1.523, 2.253, 11.19], [9.018, 4.793, 12.165], [6.318, 6.711, 5.169], [4.135, 3.565, 10.344], [1.421, 1.264, 5.423], [8.2, 2.22, 11.705], [6.534, 1.057, 5.848], [5.37, 5.598, 5.86], [4.674, 8.705, 14.837], [4.145, 4.785, 9.263], [8.888, 9.026, 11.398], [0.249, 2.843, 11.985], [9.181, 1.003, 5.489], [1.27, 0.757, 8.72], [7.979, 10.099, 12.172], [5.555, 3.178, 15.272], [0.269, 9.429, 5.624], [5.67, 9.144, 5.656], [8.855, 7.563, 12.124], [3.392, 7.449, 9.068], [2.613, 5.385, 7.464], [6.876, 6.074, 11.405], [7.86, 4.992, 8.025], [8.038, 2.604, 7.206], [5.374, 5.804, 11.931], [3.978, 0.631, 5.624], [2.709, 4.539, 6.08], [9.133, 6.196, 9.947], [3.749, 8.216, 10.484], [3.137, 3.019, 6.377], [5.168, 0.045, 7.921], [8.206, 8.943, 8.248], [1.336, 9.901, 9.551], [0.126, 0.5, 6.006], [1.202, 4.577, 5.487], [2.591, 0.856, 7.793], [2.716, 3.317, 11.102], [9.595, 8.329, 7.669], [6.825, 8.054, 5.93], [4.479, 2.065, 9.704], [2.78, 1.459, 6.292], [4.39, 9.701, 10.191], [8.992, 4.563, 5.685], [8.466, 6.143, 11.44], [10.44, 6.802, 5.695], [6.5, 0.706, 10.334], [10.389, 5.257, 6.168], [1.412, 9.799, 11.171], [3.793, 6.082, 8.304], [10.416, 9.502, 11.644], [9.36, 3.645, 9.827], [7.156, 0.968, 11.821], [3.939, 5.173, 5.192], [8.042, 10.459, 7.682], [7.034, 8.044, 7.559], [0.086, 0.824, 7.619], [4.993, 6.322, 7.261], [9.786, 8.22, 6.054], [7.77, 4.099, 6.675], [8.348, 8.942, 9.857], [9.235, 4.966, 8.894], [5.108, 0.526, 9.51], [6.305, 4.276, 6.017], [5.329, 0.082, 6.298], [9.299, 3.356, 11.436], [7.97, 1.132, 6.57], [10.423, 5.112, 7.802], [2.45, 8.585, 11.428], [1.519, 7.333, 19.281], [9.74, 1.539, 18.012], [5.728, 7.071, 23.777], [6.992, 6.636, 19.524], [4.498, 3.497, 20.248], [9.898, 3.773, 20.152], [4.49, 10.031, 20.099], [8.343, 8.998, 18.656], [8.49, 1.819, 22.015], [1.77, 8.816, 23.403], [4.356, 0.068, 22.304], [3.102, 6.383, 15.927], [9.604, 3.57, 22.304], [5.332, 5.451, 19.752], [5.768, 5.314, 21.821], [1.65, 0.295, 19.244], [6.803, 0.338, 19.344], [5.871, 5.833, 16.084], [8.169, 7.066, 23.829], [2.918, 0.067, 23.828], [3.241, 5.318, 22.016], [4.313, 1.613, 18.32], [0.477, 7.069, 23.775], [1.772, 3.214, 19.391], [5.728, 3.567, 23.779], [0.52, 8.816, 21.818], [2.918, 3.567, 23.831], [1.769, 5.317, 23.403], [8.169, 0.067, 23.828], [7.022, 8.816, 23.405], [0.511, 2.942, 15.677], [1.77, 1.815, 23.404], [2.912, 8.892, 17.175], [0.518, 5.318, 21.817], [9.797, 0.051, 20.252], [10.233, 8.717, 19.404], [4.664, 7.248, 20.229], [3.241, 1.818, 22.015], [8.492, 8.816, 22.014], [8.489, 5.318, 22.013], [9.903, 8.49, 15.57], [1.89, 0.819, 16.286], [8.442, 4.999, 17.628], [6.543, 0.306, 16.021], [8.169, 3.569, 23.831], [5.768, 1.809, 21.821], [1.292, 5.352, 19.77], [0.518, 1.808, 21.819], [1.773, 7.019, 17.195], [3.001, 3.828, 13.889], [7.021, 1.815, 23.405], [6.265, 8.729, 19.645], [3.381, 10.328, 18.558], [8.479, 5.226, 19.578], [0.326, 1.767, 19.697], [7.839, 0.352, 17.503], [4.355, 3.568, 22.308], [6.096, 2.243, 19.477], [2.918, 7.067, 23.829], [5.769, 8.815, 21.821], [3.135, 3.735, 16.499], [9.606, 0.068, 22.302], [7.021, 5.317, 23.406], [3.241, 8.817, 22.014], [0.478, 3.569, 23.773], [4.356, 7.069, 22.304], [5.728, 0.068, 23.777], [0.477, 0.068, 23.775], [8.432, 3.904, 15.294], [6.041, 7.867, 15.96], [7.216, 2.298, 17.75], [9.606, 7.068, 22.302], [5.663, 8.614, 17.776], [0.09, 1.258, 16.411], [4.569, 7.073, 11.267], [6.882, 4.013, 16.556], [1.181, 9.001, 14.706], [4.233, 4.986, 15.004], [7.091, 3.914, 20.076], [0.163, 6.511, 15.701], [0.189, 8.472, 17.414], [2.968, 9.603, 15.247], [7.951, 8.066, 15.51], [2.502, 2.435, 15.151], [9.376, 10.464, 15.979], [5.075, 4.248, 11.482], [9.984, 4.694, 16.218], [5.699, 1.345, 14.74], [9.673, 6.858, 20.159], [3.209, 5.4, 18.959], [5.472, 4.132, 18.095], [3.478, 3.458, 18.386], [3.815, 0.903, 14.692], [6.114, 1.239, 12.992], [0.648, 5.267, 17.876]]}, "structure_after_r2SCAN": {"cell_angstrom": [10.5, 10.5, 29.0], "elements": "O O O O Si O O Si O O O Si O O Si O O Si O O O O O O O O O O Si O Si O Si O O Si O Si O O O O Si O Si O O Si O O Si Si Si O O Si O O O O O Si Si O Si Si O Si Si Si O O O O O O O O O O O Hf Hf O Hf Hf O O O O O O O O O O O O O Hf O Hf O Hf O O O Hf O O O O Hf O O O O O Hf O Hf O Hf Hf Hf Hf Hf Hf Hf Hf O O O Hf Hf O O Hf O O O Hf O Hf O Ga O Sn O Sn O O O Sn O Sn O O Sn Ga O O O Sn O O O", "tags": "10111101010011110011001101001001100010001001010101010111000000010100100111211111222121211122212122222212121112221111221211211111212212222222111211111111111111111111111", "positions_angstrom": [[0.985, 1.981, 9.676], [8.316, 8.392, 5.347], [5.093, 5.691, 13.533], [1.894, 0.807, 11.791], [1.527, 2.31, 11.159], [9.009, 4.77, 12.181], [6.318, 6.711, 5.169], [4.177, 3.55, 10.27], [1.421, 1.264, 5.423], [8.189, 2.196, 11.679], [6.534, 1.057, 5.848], [5.37, 5.598, 5.86], [4.415, 8.22, 14.33], [4.225, 4.77, 9.2], [8.951, 9.002, 11.378], [0.251, 2.868, 11.972], [9.181, 1.003, 5.489], [1.27, 0.757, 8.72], [8.05, 10.09, 12.118], [5.365, 2.63, 14.859], [0.269, 9.429, 5.624], [5.67, 9.144, 5.656], [8.923, 7.552, 12.196], [3.407, 7.427, 9.122], [2.613, 5.385, 7.464], [6.889, 6.111, 11.512], [7.86, 4.992, 8.025], [8.038, 2.604, 7.206], [5.375, 5.754, 11.949], [3.978, 0.631, 5.624], [2.709, 4.539, 6.08], [9.113, 6.186, 9.973], [3.808, 8.21, 10.52], [3.137, 3.019, 6.377], [5.168, 0.045, 7.921], [8.206, 8.943, 8.248], [1.405, 9.899, 9.548], [0.126, 0.5, 6.006], [1.202, 4.577, 5.487], [2.591, 0.856, 7.793], [2.688, 3.371, 10.884], [9.595, 8.329, 7.669], [6.825, 8.054, 5.93], [4.549, 2.028, 9.721], [2.78, 1.459, 6.292], [4.492, 9.668, 10.206], [8.992, 4.563, 5.685], [8.478, 6.127, 11.474], [10.44, 6.802, 5.695], [6.656, 0.652, 10.141], [10.389, 5.257, 6.168], [1.467, 9.829, 11.16], [3.793, 6.082, 8.304], [10.481, 9.466, 11.628], [9.35, 3.65, 9.83], [7.186, 0.907, 11.675], [3.939, 5.173, 5.192], [8.042, 10.459, 7.682], [7.034, 8.044, 7.559], [0.086, 0.824, 7.619], [4.993, 6.322, 7.261], [9.786, 8.22, 6.054], [7.77, 4.099, 6.675], [8.391, 8.876, 9.859], [9.235, 4.966, 8.894], [5.176, 0.499, 9.493], [6.305, 4.276, 6.017], [5.329, 0.082, 6.298], [9.283, 3.34, 11.433], [7.97, 1.132, 6.57], [10.423, 5.112, 7.802], [2.533, 8.656, 11.484], [1.321, 6.718, 18.47], [9.607, 0.669, 17.433], [5.701, 6.27, 23.28], [6.849, 5.818, 19.014], [4.359, 2.65, 19.77], [9.744, 2.953, 19.647], [4.434, 9.326, 19.678], [8.055, 8.12, 18.276], [8.464, 1.018, 21.517], [1.744, 8.015, 22.906], [4.33, -0.734, 21.807], [2.988, 5.778, 15.517], [9.577, 2.768, 21.807], [5.181, 4.653, 19.273], [5.742, 4.513, 21.324], [1.734, -0.186, 18.622], [6.683, -0.422, 18.789], [5.645, 5.126, 15.926], [8.143, 6.264, 23.332], [2.891, -0.734, 23.33], [3.215, 4.516, 21.518], [4.233, 0.845, 17.756], [0.45, 6.268, 23.278], [1.518, 2.558, 18.755], [5.701, 2.766, 23.282], [0.493, 8.014, 21.321], [2.891, 2.766, 23.334], [1.743, 4.516, 22.906], [8.142, -0.735, 23.33], [6.996, 8.015, 22.907], [0.241, 2.355, 15.141], [1.744, 1.014, 22.906], [2.601, 8.372, 16.592], [0.492, 4.516, 21.32], [9.796, -0.773, 19.704], [9.967, 7.903, 18.803], [4.556, 6.477, 19.733], [3.214, 1.017, 21.518], [8.466, 8.015, 21.517], [8.463, 4.517, 21.516], [9.458, 7.817, 14.911], [1.398, 0.115, 15.245], [8.336, 4.21, 17.214], [6.273, -0.293, 15.559], [8.142, 2.767, 23.334], [5.742, 1.008, 21.324], [1.149, 4.731, 19.091], [0.491, 1.007, 21.322], [1.41, 6.576, 16.362], [2.835, 3.306, 13.473], [6.994, 1.014, 22.908], [6.12, 7.916, 19.142], [3.414, 9.542, 18.064], [8.332, 4.412, 19.179], [0.222, 0.99, 19.14], [7.623, -0.355, 16.959], [4.329, 2.767, 21.81], [5.964, 1.452, 19.001], [2.891, 6.265, 23.332], [5.742, 8.014, 21.324], [2.93, 2.975, 16.053], [9.58, -0.733, 21.805], [6.994, 4.516, 22.908], [3.214, 8.016, 21.517], [0.451, 2.768, 23.276], [4.329, 6.268, 21.807], [5.702, -0.733, 23.28], [0.45, -0.734, 23.278], [8.171, 3.298, 14.796], [5.601, 7.134, 15.463], [7.123, 1.579, 17.255], [9.58, 6.266, 21.805], [5.293, 7.991, 17.306], [-0.297, 0.63, 15.704], [4.582, 7.045, 11.322], [6.728, 3.342, 16.172], [1.044, 7.955, 14.429], [4.08, 4.306, 14.727], [6.941, 3.107, 19.605], [-0.272, 5.868, 15.04], [-0.314, 7.865, 16.786], [2.688, 9.044, 14.683], [7.52, 7.42, 15.108], [2.216, 1.842, 14.596], [9.027, 9.815, 15.237], [5.099, 4.221, 11.431], [9.742, 4.062, 15.701], [5.447, 0.8, 14.364], [9.648, 6.007, 19.633], [3.099, 4.6, 18.599], [5.305, 3.292, 17.663], [3.309, 2.654, 17.942], [3.624, 0.371, 14.266], [5.944, 1.026, 12.644], [0.558, 4.668, 17.166]]}, "run_times": ["melt and quench of 2 cells with the learned potential PET-MAD, 64 runs (167 atoms): 2,105 to 6,058 s each on 4 vCPUs (AMD EPYC, Intel Xeon).", "r²SCAN relaxation, 128 runs (167 atoms): 113 to 1,350 s each on 16 vCPUs (AMD EPYC, Intel Xeon).", "HSE06 single point, 4 runs (167 atoms): 551 to 1,048 s each on 16 vCPUs (Intel Xeon)."]}